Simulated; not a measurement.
{"formula": "PdSn", "space_group": "Pnma", "property": "surface energy and work function", "of": {"face": "(1 0 1)", "termination": "Sn, with Pd2Sn at 0.88 Å beneath it as cut"}, "method": {"name": "r²SCAN on a slab", "program": "dft", "known_error": "In our r²SCAN tests, work functions were 0.2 eV too low on average and up to 0.7 (37 faces of 16 crystals), and five elements' mean surface energies within 21% of measurement; compounds' are untested."}, "notes": ["The surface stress is rough: in our test on one face of a metal, it went from 0.8 to 1.9 N/m with the mesh and the thickness.", "The cut breaks 17.1 Pd–Sn (2.71 to 2.82 Å), 11.4 Sn–Sn (3.29 Å) and 5.7 Pd–Pd (3.14 Å) bonds per nm², for the two new faces together.", "The slab is bare and stoichiometric. A learned potential (PET-OMat) chose its cut and starting positions, from which r²SCAN relaxed it. A reconstruction may have been missed, and no other thickness was tried.", "The values leave out spin–orbit coupling."], "caution": "The crystal's structure or ground state is in some doubt; see the notes after the results.", "structure": {"cell": {"a": 6.096, "b": 3.945, "c": 6.475}, "sites": [["Pd", "4c", 0.009, 0.25, 0.1923], ["Sn", "4c", 0.1927, 0.25, 0.5918]], "relaxed_in": "r²SCAN", "starting_structure": "a measured one from the Crystallography Open Database", "slab": {"atoms": 24, "thickness_A": 13.3, "surface_cell": {"a": 3.95, "b": 8.89, "gamma": 90.0}}}, "values": {"surface_energy_J_per_m2": 1.05, "work_function_eV": 4.53, "tensile_surface_stress_averaged_over_directions_N_per_m": 1.7, "outer_atoms_move_out_from_slab_middle_A": {"Sn": -0.11}}, "ground_state": {"method": "r²SCAN", "program": "dft", "energy_above_hull_meV_per_atom": 0, "magnetic_order": "none"}, "notes_on_the_results": {"notes": ["Another cut of this face gives 1.11 J/m².", "The remaining notes are on the crystal's structure and ground state.", "Learned potentials relaxed some other structures of this formula and put them higher, and DFT didn't calculate them, so one may still be lower."]}, "run_times": {"this_property": ["The learned potential PET-OMat, screening and relaxations of candidate slabs, 3 runs (at most 112 atoms): from 27 s (1 face) to 2.0 min (13 faces) on 16 vCPUs, summing to 2.9 min.", "r²SCAN relaxation in a fixed cell, 4 runs (24 atoms, cell with vacuum, 4 steps): from 69 s (50 k-points) to 2.3 min (60 k-points) on 16 vCPUs (AMD EPYC), summing to 5.8 min.", "r²SCAN single point, 7 runs: from 17 s (8 atoms, 1,386 k-points) to 47 s (24 atoms, 126 k-points, cell with vacuum) on 16 vCPUs (AMD EPYC), summing to 3.4 min.", "Together these used 3.3 vCPU-hours.", "These runs were for 4 cuts of its faces together."]}}